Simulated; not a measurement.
{"formula": "Sr3GaTi2O9", "space_group": "P-3m1", "property": "magnetocrystalline anisotropy and orbital moments", "method": {"name": "r²SCAN with spin–orbit coupling, by second variation with a local stand-in for r²SCAN's exchange–correlation kernel in the spins' response", "program": "dft", "known_error": "On 20 ferromagnetic metals in our tests, given their measured structures and orders, it had the measured easy direction for 15 and the anisotropy constant within a factor of two for 10, but another order can reverse its sign."}, "notes": ["These values belong to the calculated collinear order, which may well not be the real one, and another order would have others.", "The finest k-mesh has 2,304 points, with 105 empty bands and a smearing of 0.1 eV.", "An element's sites are numbered as they come in the structure.", "The remaining notes are on the crystal's structure and ground state.", "r²SCAN can give a metal moments that are too large, or that the real one lacks, and can choose the wrong order."], "caution": "The crystal's structure or ground state is in some doubt; see the notes after the results.", "structure": {"cell": {"a": 5.524, "c": 6.767}, "sites": [["Sr", "1a", 0, 0, 0], ["Sr", "2d", "1/3", "2/3", 0.333], ["Ga", "1b", 0, 0, 0.5], ["Ti", "2d", "1/3", "2/3", 0.8265], ["O", "3e", 0.5, 0, 0], ["O", "6i", 0.1673, 0.8327, 0.6681]], "relaxed_in": "r²SCAN", "starting_structure": "a calculated one from the Alexandria database"}, "values": {"anisotropy_constant_MJ_per_m3": null}, "ground_state": {"method": "r²SCAN", "program": "dft", "energy_above_hull_meV_per_atom": 42, "magnetic_order": "ferromagnetic", "kind_of_order_is_decided_in_this_method": false}, "notes_on_the_results": {"notes": ["None of the figures below is given as a value, since it is an oxide or a halide that comes out as a metal, which is often false and then spoils the anisotropy.", "Spin–orbit coupling is added to the collinear state by second variation. In r²SCAN the spin moments within atomic spheres are O1 0.10, O2 0.09 μB. The net spin moment gives μ₀M = 0.05 T.", "The easy axis comes out as c. Spins at right angles to it, along a, cost 0.0002 meV per magnetic atom more, so K = 0.0016 MJ/m³, to within about 0.0009 from the k-points and their smearing.", "Orbital moments within atomic spheres are all under 0.002 μB.", "The remaining notes are on the crystal's structure and ground state.", "The magnetic order is undecided, since the lowest states are too close to rank with confidence.", "The ground state's Fermi level lies about 0.3 eV below a gap of about 2.9 eV, with 1 hole between them for every 15 atoms. The crystal's carriers and moments are those of holes in its anions' p bands. A functional without exact exchange spreads such holes too far, and so can a hybrid on the same symmetric structure. A real crystal would probably trap them, on single anions or in bonds between two, and not be a magnetic metal."]}, "run_times": {"this_property": ["r²SCAN single point with force-theorem magnetic anisotropy, 2 runs (15 atoms, 288 k-points, spin-polarised): 51 s and 2.6 min (2,304-point k-mesh for the non-self-consistent bands) on 16 vCPUs (Intel Xeon).", "pymatgen, Ewald sums of magnetic dipoles: 1 s on 4 vCPUs (AMD EPYC).", "Together these used 56 vCPU-minutes."]}}